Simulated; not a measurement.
{"property": "how strain changes a hop's barrier", "host": "wurtzite ZnO", "formula": "ZnO", "defect": "an interstitial S", "symbol": "S_i", "method": "Plane-wave PAW DFT, in a supercell of 140 sites with one k-point away from Γ, Gaussian smearing of 0.01 eV and no symmetry, at 0 K and without vibrations, dispersion or spin–orbit coupling. The starts are the lowest form and the highest saddle of the lowest path for long-range travel that a search with elastic bands had found in r²SCAN, without strain and with an older build. r²SCAN relaxed the atoms to 0.005 eV/Å without strain, and to 0.01 at each strain of the series. The saddle, to twice those forces, came from a minimum-mode search that tested its curvature and order once but not its ends, and was mostly followed by relaxations across that mode and our own Newton steps along it. HSE06 and PBEsol each moved the atoms again, without strain. Each method has its own lattice and elastic constants, and its cutoff's middle is 570 eV in r²SCAN, 510 eV in HSE06 and 510 eV in PBEsol. Each relaxed cell was searched for lower electronic states. A strained one starts from the unstrained structure and magnetic order, so another form may come lower under strain. Dipoles come from the stress less the perfect supercell's, averaged over the defect's own symmetry.", "known_error": "This kind missed its check against measurements. The main methods missed five measured migration volumes, all small, by 93% of their mean size on average. Only one was in a host with a gap, germanium, where r²SCAN has the right sign but over twice the size. No saddle's anisotropy was checked. A migration volume can depend on the supercell's size, mostly in oxides and Ge. In r²SCAN a larger supercell changed 13 of 77 migration volumes by over 10% and 0.5 Å³, with a median of 19% among those. Ten of them were among the 32 in oxides, and two among the five in Ge.", "definitions": "Strain and stress are positive in tension. The conventional cell's a lies along x and its b in the plane of x and y, and tensors are listed as xx, yy, zz, yz, xz and xy. The elastic dipole is minus the formation energy's slope in the strain, with the atoms' chemical potentials fixed. The relaxation volume is that energy's slope in the pressure, where 1 Å³ is 6.24 meV/GPa. It's the crystal's change of volume at a fixed number of sites. An atom's listed neighbours are only its nearest, and may leave out bonds that are over about a tenth longer. The barrier is the saddle's energy over the lowest form's, which needn't lie beside it, and leaves out the defect's formation. The migration dipole is the saddle's less the mean over the lowest form's orientations, and a positive migration volume means that pressure raises the barrier. Under biaxial strain the crystal is a film on the named plane with a free face, and under uniaxial stress a bar along the named direction with free sides, both by linear elasticity. Slopes are for the printed orientation under each equivalent plane or direction. The series takes at each sign the one that lowers the energy most, as if the defect could turn, and does so for the form and the saddle separately, so it gives the easiest copy of this hop, which needn't be enough for long-range travel. The barrier's slopes hold only while a strain splits the lowest form's orientations by less than kT.", "notes": ["Another form lay within 0.15 eV of the lowest, and could fall below it under strain.", "This charge needn't be the stable one at a given Fermi level.", "At a biaxial strain of -2% in r²SCAN, the saddle may have changed its form, as an atom moved 0.31 Å."], "host_crystal": {"space_group": "P6_3mc", "a_b_c_Å": {"r²SCAN": [3.236, 3.236, 5.211], "HSE06": [3.249, 3.249, 5.221], "PBEsol": [3.23, 3.23, 5.213]}, "volume_per_atom_Å3": {"r²SCAN": 11.81, "HSE06": 11.94, "PBEsol": 11.77}, "bulk_modulus_GPa": {"r²SCAN": 150, "HSE06": 145, "PBEsol": 145}, "elastic_constants_in_r²SCAN_GPa": {"C11": 210, "C12": 130, "C13": 113, "C33": 222, "C44": 38, "C66": 40}, "band_gap_eV": {"r²SCAN": 1.26, "HSE06": 2.52, "PBEsol": 0.72}, "gap_under_pressure_meV_per_GPa": {"r²SCAN": 10.3, "HSE06": 16.1, "PBEsol": 9.9}}, "lowest_form": {"charge": 0, "net_spin_μB": 0, "structure_in_r²SCAN": {"point_group_within_0.1_Å": "m", "in_words": "One S has 1 O at 1.66 Å and 2 Zn at 2.22 to 2.23 Å, and lies 0.56 Å from a site of O, which in the perfect crystal has 4 neighbours at a mean 1.97 Å. One O lies between the sites, with 1 S at 1.66 Å and 2 Zn at 1.97 to 1.99 Å. The host's other largest moves are Zn by 0.57 Å, Zn by 0.48 Å, Zn by 0.46 Å and Zn by 0.43 Å.", "nearest_atoms_Å": ["O -0.50 0.30 0.59", "S 0.50 -0.30 -0.59", "Zn 0.09 2.19 0.62", "Zn -1.82 -1.17 0.61", "Zn 2.16 -1.26 0.53", "Zn 0.07 -0.04 -2.77"]}, "Bader_charges_and_volumes_in_r²SCAN": "S -0.05 e and 19.1 Å³; O -1.24 e and 11.2 Å³; the perfect host's O -1.29 e and 13.1 Å³; the perfect host's Zn +1.29 e and 10.5 Å³", "elastic_dipole_eV": {"r²SCAN": [17.5, 15.9, 16.0, -0.5, 0.8, -1.4], "HSE06": [17.9, 15.8, 16.1, -0.5, 0.8, -1.8], "PBEsol": [16.8, 14.9, 15.1, -0.5, 0.9, -1.6]}, "relaxation_volume_Å3": {"r²SCAN": 17.5, "HSE06": 18.3, "PBEsol": 17.2}}, "saddle": {"charge": 0, "net_spin_μB": 0, "structure_in_r²SCAN": {"point_group_within_0.1_Å": "m", "in_words": "One S lies between the sites, with 1 O at 1.90 Å, 1 O at 2.10 Å, 1 Zn at 2.17 Å and 1 Zn at 2.37 Å. One Zn lies between the sites, with 2 O at 1.88 Å and 1 S at 2.17 Å. A site of Zn, which in the perfect crystal has 4 neighbours at a mean 1.97 Å, is empty, with 4 O at 2.33 to 2.47 Å from its middle. The host's other largest moves are O by 0.50 Å, O by 0.40 Å, O by 0.39 Å and O by 0.38 Å.", "nearest_atoms_Å": ["Zn -0.72 -0.42 -0.66", "S 0.81 0.47 0.61", "O -0.22 -2.23 -0.79", "O -2.03 0.92 -0.78", "O 1.92 1.12 -0.79", "O -0.12 -0.08 2.41", "Zn 1.66 0.96 2.76"]}, "Bader_charges_and_volumes_in_r²SCAN": "S -0.22 e and 17.8 Å³; Zn +1.15 e and 11.1 Å³", "elastic_dipole_eV": {"r²SCAN": [19.0, 16.0, 15.1, 1.8, 3.1, 2.6], "HSE06": [18.9, 15.7, 14.7, 1.9, 3.3, 2.7], "PBEsol": [18.4, 15.7, 14.3, 1.3, 2.2, 2.4]}, "relaxation_volume_Å3": {"r²SCAN": 17.8, "HSE06": 18.1, "PBEsol": 17.8}}, "hop": {"largest_moves_between_its_ends": "S by (-1.2, 0.0, 2.3) Å, O by (0.0, -0.8, 0.6) Å and O by (-0.6, -0.3, 0.7) Å", "barrier_eV": {"r²SCAN": 0.79, "HSE06": 0.86, "PBEsol": 0.64}, "migration_dipole_eV": {"r²SCAN": [2.3, -0.7, -0.9, 1.8, 3.1, 2.6], "HSE06": [2.0, -1.1, -1.4, 1.9, 3.3, 2.7], "PBEsol": [2.6, -0.2, -0.8, 1.3, 2.2, 2.4]}, "migration_volume_Å3": {"r²SCAN": 0.2, "HSE06": -0.2, "PBEsol": 0.6}, "slopes_of_the_barrier": {"meV_per_%_of_biaxial_strain": {"(0 0 1)": {"r²SCAN": -24, "HSE06": -23, "PBEsol": -32}}, "meV_per_%_of_strain_under_uniaxial_stress": {"[1 0 0], [1 1 0]": {"r²SCAN": -29, "HSE06": -29, "PBEsol": -29}, "[0 1 0]": {"r²SCAN": 38, "HSE06": 39, "PBEsol": 33}}}, "classical_rates_with_an_assumed_prefactor_of_1e13_per_s": {"at_400_°C": {"log10_of_hops_per_s": {"r²SCAN": 7.1, "HSE06": 6.6, "PBEsol": 8.2}, "factor_at_1_GPa_of_pressure": {"r²SCAN": 0.98, "HSE06": 1.0, "PBEsol": 0.94}, "range_of_the_methods_in_decades": 1.6}}}, "agreement_of_the_methods": "Each of the defect's volumes and slopes has 3 methods. Of the 6 that aren't close to zero, they differ on the sign of 1 (the migration volume), and their range is a median 11% of the largest size.", "series_in_r²SCAN": {"hydrostatic_pressure": {"volume_change_%": [-1.5, 0.0, 1.5], "pressure_GPa": [2.33, 0.0, -2.17], "lowest_form": {"change_in_formation_energy_meV": [249, 0, -244], "mean_distance_from_S_to_its_1_nearest_O_Å": [1.659, 1.661, 1.662]}, "saddle": {"change_in_formation_energy_meV": [254, 0, -246], "mean_distance_from_S_to_its_2_nearest_O_Å": [1.997, 1.999, 2.001]}, "barrier_eV": [0.796, 0.792, 0.789]}, "biaxial_strain_on_(0 0 1)": {"strain_%": [-2.0, -1.0, 0.0, 1.0, 2.0], "stress_GPa": [-4.6, -2.27, 0.0, 2.19, 4.27], "volume_change_per_unit_strain": 0.98, "lowest_form": {"change_in_formation_energy_meV": [330, 168, 0, -176, -359], "mean_distance_from_S_to_its_1_nearest_O_Å": [1.652, 1.656, 1.661, 1.666, 1.671]}, "saddle": {"change_in_formation_energy_meV": [387, 194, 0, -205, -431], "mean_distance_from_S_to_its_2_nearest_O_Å": [2.026, 2.016, 1.999, 1.997, 2.001]}, "barrier_eV": [0.848, 0.817, 0.792, 0.762, 0.72]}, "uniaxial_stress_along_[1 0 0]_unless_another_is_named": {"strain_%": [-1.0, 0.0, 1.0], "stress_GPa": [-1.21, 0.0, 1.18], "volume_change_per_unit_strain": 0.26, "lowest_form": {"direction": ["[1 1 0]", null, "[1 0 0]"], "change_in_formation_energy_meV": [18, 0, -59], "mean_distance_from_S_to_its_1_nearest_O_Å": [1.658, 1.661, 1.661]}, "saddle": {"direction": ["[0 1 0]", null, "[1 0 0]"], "change_in_formation_energy_meV": [5, 0, -76], "mean_distance_from_S_to_its_2_nearest_O_Å": [1.996, 1.999, 2.0]}, "barrier_eV": [0.778, 0.792, 0.775]}}, "run_times": ["r²SCAN relaxation and search for lower states of the perfect supercell, in the DFT code (140 atoms): 112 s on 8 vCPUs (AMD EPYC).", "r²SCAN relaxation and search for lower states, in the DFT code (141 atoms): 176 s on 8 vCPUs (AMD EPYC).", "r²SCAN relaxations and searches for lower states under strain of the perfect supercell, in the DFT code, 5 runs (140 atoms): 156 to 310 s each on 8 vCPUs (AMD EPYC).", "r²SCAN relaxations and searches for lower states under strain, in the DFT code (141 atoms): 1,156 s on 8 vCPUs (AMD EPYC).", "r²SCAN saddle search and search for lower states, in the DFT code (141 atoms): 735 s on 8 vCPUs (AMD EPYC).", "r²SCAN saddle searches and searches for lower states under strain, in the DFT code (141 atoms): 3,216 s on 8 vCPUs (AMD EPYC).", "HSE06 relaxation and search for lower states of the perfect supercell, in the DFT code (140 atoms): 24 s on one H200.", "HSE06 relaxation and search for lower states, in the DFT code (141 atoms): 30 s on one H100.", "HSE06 saddle search and search for lower states, in the DFT code (141 atoms): 76 s on one H100.", "PBEsol relaxation and search for lower states of the perfect supercell, in the DFT code (140 atoms): 54 s on 8 vCPUs (AMD EPYC).", "PBEsol relaxation and search for lower states, in the DFT code (141 atoms): 85 s on 8 vCPUs (AMD EPYC).", "PBEsol saddle search and search for lower states, in the DFT code (141 atoms): 336 s on 8 vCPUs (AMD EPYC)."]}